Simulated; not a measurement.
{"formula": "CsNpSe2F", "space_group": "P2_1/m", "property": "band gap", "method": {"name": "HSE06, without phonons or spin–orbit coupling", "program": "dft", "known_error": "We have no test on such magnets, and in our tests on four magnetic dioxides of actinides HSE06 missed the measured gap by 0.3 eV on average."}, "notes": ["Spin–orbit coupling, which is left out, splits a partly filled f shell, and may change this gap markedly.", "Coordinates of k are in the reciprocal axes of the conventional cell.", "The remaining notes are on the crystal's structure and ground state.", "A partly filled 5f shell has several states in r²SCAN, and a calculation can end in one that is up to 0.1 eV per atom above the lowest, with another gap and another ranking of the magnetic orders.", "The ground state's moments on neptunium are the spins alone, without the orbital moments that spin–orbit coupling brings. The real moments on neptunium, and their order, may be quite different, or they may vanish.", "r²SCAN puts the filled 5f levels of neptunium too high and the empty ones too low, so the real gap may be much wider than r²SCAN's.", "r²SCAN+rVV10 can choose the wrong magnetic order, or give one to a crystal that really has none."], "caution": "Some of these results are doubtful; see the notes after them.", "structure": {"cell": {"a": 8.088, "b": 4.225, "c": 9.607, "beta": 105.44}, "sites": [["Cs", "2e", 0.2018, 0.25, 0.3199], ["Np", "2e", 0.3182, 0.25, 0.8355], ["Se", "2e", 0.673, 0.25, 0.3538], ["Se", "2e", 0.6846, 0.25, 0.9615], ["F", "2e", 0.0475, 0.25, 0.7769]], "relaxed_in": "r²SCAN+rVV10", "starting_structure": "a calculated one from the Alexandria database"}, "values": {"band_gap_eV": 2.16, "gap_type": "direct", "valence_top_at": "zone-boundary point k = (0, 0.5, 0.5)", "conduction_bottom_at": "zone-boundary point k = (0, 0.5, 0.5)", "least_direct_gap_eV": 2.16, "band_gap_with_spin_orbit_eV": null}, "ground_state": {"method": "r²SCAN+rVV10", "program": "dft", "energy_above_hull_meV_per_atom": 12, "band_gap_eV": 1.0, "band_gap_with_spin_orbit_eV": 0.92, "magnetic_order": "antiferromagnetic", "kind_of_order_is_decided_in_this_method": false}, "notes_on_the_results": {"notes": ["The conduction bands are as low at the zone-boundary point k = (0.5, 0.5, −0.5), to within 0.01 eV.", "HSE06's state is the lower of two that were found with the d or f orbitals filled differently, by 22 meV per atom.", "HSE06 with spin–orbit coupling isn't set up here for magnets. The change that the coupling makes in r²SCAN+rVV10 would leave a gap of 2.08 eV, but what it does to this partly filled shell there needn't hold in HSE06.", "The remaining notes are on the crystal's structure and ground state.", "The magnetic order is undecided, since the lowest states are too close to rank with confidence.", "A run with spin–orbit coupling can settle in several states, so it was started both afresh and from the saved density of a run without the coupling. The start from the density gives the values with the coupling, since it ended 183 meV per Np atom below the fresh start, which had a gap of 0.71 eV. These starts can't rule out a still lower state. Each run that read the density was on the DFT code, and its time includes a repeat of the run that saved it."]}, "run_times": {"this_property": ["HSE06 single point with band energies, 2 runs (10 atoms, 30 k-points, bands at 7 k-points, spin-polarised): 8.3 to 12 min each on 16 vCPUs (Intel Xeon).", "PBEsol+U single point, 2 runs (10 atoms, 12 k-points, spin-polarised): 10 s to 2.8 min each on 4 vCPUs.", "PBEsol+U search for the lowest filling of the orbitals (10 atoms, 12 k-points, spin-polarised, light settings): 61 s on 4 vCPUs (AMD EPYC).", "Together these used 5.7 vCPU-hours."]}}